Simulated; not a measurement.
{"formula": "LiSrBO3", "space_group": "P2_1/c", "property": "the gap in a hybrid that is tuned to an exact condition in this crystal", "method": {"name": "an optimally tuned hybrid, starting from the crystal as relaxed in r²SCAN", "program": "Our DFT code; Quantum ESPRESSO 7.5 and the patched development version 8.0dev_s227 for the tuning; Wannier90 4.0.3", "run_in": "an optimally tuned hybrid with spin–orbit coupling", "in_general": "It is a PBE-based variant of Wing et al.'s hybrid (arXiv:2012.03278). Exact exchange has a share 1/ε∞ at long range. At short range it is tuned until removing an electron from a valence Wannier function costs its level's depth. Elements beyond Ni bring spin–orbit coupling. On 16 simple solids' measured cells, ours missed measured gaps by 0.13 eV on average, 0.4 at worst, allowing for omitted zero-point motion. Quantum ESPRESSO gives the energies, Wannier90 the function, pydefect the images' term and our DFT code the bands. Our own scripts find the share and the function's level and spread, and take spin–orbit coupling and off-mesh edges from a simpler hybrid.", "caveats": ["With r²SCAN's permittivity in place of a hybrid's, this version's gaps lay 0.1 eV under the published method's on average in 16 solids, and 0.3 eV under at most."]}, "notes": ["The crystal as relaxed in r²SCAN was calculated, with no atom moved, in a hybrid based on PBE whose share of exact exchange changes smoothly with the distance between electrons, from one value to another, and is half-way at 1.3 Å. That distance, set by a range parameter of 0.2 per bohr, is held fixed. Quantum ESPRESSO and Wannier90 tuned the share, and our DFT code gave the bands.", "This is the gap of a rigid lattice. Zero-point motion narrows MgO's by 0.5 eV and LiF's by 1.2 (Miglio et al., arXiv:2011.12765; Engel et al., arXiv:2205.04265)."], "values": {"band_gap_by_the_optimally_tuned_hybrid_in_eV": 7.98, "excess_of_the_least_direct_gap_over_the_band_gap_by_the_optimally_tuned_hybrid_in_eV": 0.26, "tuned_share_of_exact_exchange_at_short_range_in_%": 34.8, "spread_of_the_Wannier_function_that_it's_tuned_on_in_Å²": 2.37}, "structure": {"cell": {"a": 6.478, "b": 6.699, "c": 7.682, "beta": 122.64}, "sites": [["Li", "4e", 0.0915, 0.0918, 0.1937], ["Sr", "4e", 0.3347, 0.6238, 0.135], ["B", "4e", 0.2359, 0.135, 0.9256], ["O", "4e", 0.0582, 0.1123, 0.7168], ["O", "4e", 0.2574, 0.5098, 0.5621], ["O", "4e", 0.3851, 0.1997, 0.4924]], "relaxed_in": "r²SCAN", "starting_structure": "a measured one from the Crystallography Open Database"}, "notes_on_the_results": {"notes": ["At long range the share is 35.8%, the inverse of the electronic permittivity, which by perturbation theory in r²SCAN is 2.80, the mean of the principal values 2.65, 2.82 and 2.92.", "The share at short range was tuned on a Wannier function of the topmost isolated valence bands (5 per formula unit). Of the functions nearest to O, which make up 93% of the levels near the valence top, it had the highest mean level in a first trial. Its centre is at O, and its spread is 2.37 Å².", "In exact theory, taking an electron out of the highest filled level costs just that level's depth. A solid's bands are too spread out to show whether a hybrid obeys this, so it is asked of the function. In a cell of 72 atoms, with 0.78 eV added for the hole's periodic images, taking the electron out cost 0.03 eV more than the depth at a share of 34%, and 0.10 eV less than the depth at a share of 38%. A straight line through those gives the tuned share, 34.8%. An error of a tenth in the images' term would move that by 2.4 points.", "Band gap in the tuned hybrid, with spin–orbit coupling: 7.98 eV, indirect, from the zone-boundary point k = (0.5, 0, 0) to Γ. The least direct gap is 8.25 eV, at a point near k = (0.02, 0, 0.06). Without the coupling the band gap is the same. The change that the coupling makes was found on a coarser k-mesh. Here k is in the reciprocal axes of the conventional cell."]}, "run_times": {"this_calculation": ["Our DFT code, r²SCAN DFPT permittivity and Born charges with their ground state (24 atoms, 36 k-points, further k-points of its own for the field's response): 25 s on 16 vCPUs (Intel Xeon).", "pydefect, image-charge correction: 2 s on 4 vCPUs (AMD EPYC).", "Our DFT code, PBE-based global hybrid single point with band energies, 2 runs (24 atoms): 87 s (20 k-points, bands at 7 k-points) and 1.8 min (3×3×3 k-mesh, bands at 8 k-points) on 16 vCPUs.", "Our DFT code, range-separated hybrid single point, 2 runs (24 atoms): 22 s (20 k-points) and 40 s (3×3×3 k-mesh) on 16 vCPUs.", "Our DFT code, r²SCAN+SOC single point with band energies (24 atoms, 3×3×3 k-mesh, with a search for the band edges over many further k-points): 16 s on 16 vCPUs (AMD EPYC).", "Our DFT code, PBE-based global hybrid+SOC single point with band energies (24 atoms, 20 k-points, bands at 2 k-points): 6.3 min on 16 vCPUs (Intel Xeon)."]}}